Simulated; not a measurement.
{"material": "amorphous SiO₂/largely crystalline HfO₂ with an oxide layer of La", "family": "dipole layers between amorphous silica and largely crystalline hafnia", "design": {"dopant": "La", "codopant": null, "share": 50}, "added_cations_1e14_per_cm2": {"La": 7.26}, "method": "Learned potentials made this structure. NEP89 quenched the two films, and PET-MAD relaxed them, and then, with every mass set to 25 u, melted the middle of the stack at 5000 K, held it at 3200 K for 4.5 ps, cooled it to 1400 K in 9 ps and then to 100 K, and relaxed it. r²SCAN at 500 eV (PAW, Γ point, dipole correction) then relaxed it for up to 12 steps, towards 0.12 eV/Å. Atoms tagged 0 stayed where the potentials put them, and those tagged 2 moved as one body. The undoped stacks' and crystalline oxides' values were calculated beforehand in the DFT code, with the same PAW files. A threshold shift is the vacuum step of a blank, which is the same stack with a layer of HfO₂, less this stack's.", "check_against_measurements": "This method missed its check: for six elements, differences between mean shifts were 0.32 V off, where 0.25 was allowed and predicting no change gives 0.44. That supports a large change's direction, and not its size. The other quantities are unchecked.", "limits": "There is no silicon channel, gate metal or fixed charge, and the layer was put at the interface by hand. The potentials have no explicit long-range electrostatics. PET-MAD's energies favour large dipoles more than r²SCAN's do, so it probably exaggerates differences between layers. The slab's free faces can set its gap. The melt's height is fixed by an assumed volume for each oxide, which the added thickness mostly repeats.", "note": "This is one small glass. Its step scatters from glass to glass by 0.6 to 1.2 V, depending on the layer, so only the mean of many is a prediction. A state's shares are as the DFT code divides it among the atoms, and another division would give other shares.", "zero_of_the_shifts": "The blank only adds HfO₂ to HfO₂, which should shift nothing, yet its vacuum step lies 0.26 ± 0.05 V from that of the stack with no layer, for an unknown cause. So the zero of these shifts is unsure by about that much, and those from the blank were mostly more negative than the measured ones.", "threshold_shift_of_all_cells_V": {"mean": -0.573, "standard_error": 0.06, "cells": 127, "mean_from_the_stack_with_no_layer": -0.309}, "r2SCAN": {"vacuum_step_hafnia_less_silica_eV": 0.395, "slab_gap_eV": 3.91, "highest_filled_state_shares": {"O": 0.96, "Si": 0.0, "Hf": 0.04, "La": 0.0}, "lowest_empty_state_shares": {"O": 0.65, "Si": 0.19, "Hf": 0.02, "La": 0.14}, "threshold_shift_V": -1.791, "largest_force_left_eV_per_angstrom": 0.111, "dopants": {"La": {"effective_coordination_number": 5.4, "oxygen_bond_angstrom": 2.425, "share_of_its_oxygens_on_Si": 0.47, "share_of_its_oxygens_on_Hf": 0.57}}, "Si_O_Si_bridges": 41, "oxygens_on_one_Si": 14, "O_O_bonds": 0}, "structure_from_the_learned_potentials": {"cell_angstrom": [10.5, 10.5, 29.0], "elements": "O O Si O Si O O O O O Si Si O O O O O O O Si O O Si O O O O O Si O O O O Si O Si O Si O O Si O O O Si O O O Si O Si Si Si Si Si O O O O O O O O O Si Si Si Si O Si O Si O O O Hf O O O O O O O Hf Hf O O O O O Hf Hf O O O O O O Hf Hf O O Hf O Hf O O Hf Hf O Hf Hf O O Hf O Hf O O Hf O O O O O O Hf O Hf O O Hf O O O Hf O Hf Hf O O Hf Hf O La O O O O La La La O O La La O O O O La O O La", "tags": "11101100100001111100010011001010101110101001101101000000001100000111111121221212111222211121221111211111122112211222122221212222112211121122211211111111111111111111", "positions_angstrom": [[3.262, 3.55, 11.338], [0.39, 7.488, 9.958], [1.911, 0.631, 9.257], [2.556, 7.418, 8.494], [1.089, 0.812, 13.617], [7.167, 1.225, 12.988], [2.048, 0.667, 7.668], [3.734, 3.728, 5.734], [1.704, 9.576, 9.645], [0.396, 8.59, 7.45], [4.088, 7.032, 8.144], [5.14, 9.681, 6.615], [4.251, 5.845, 7.057], [0.58, 10.021, 12.787], [2.187, 1.61, 12.728], [8.468, 4.88, 12.306], [8.638, 7.09, 15.516], [10.189, 3.981, 9.001], [7.866, 5.01, 7.345], [4.957, 4.532, 6.418], [5.914, 10.472, 7.817], [8.15, 0.018, 9.242], [1.022, 4.642, 8.308], [4.654, 8.32, 7.354], [6.455, 1.659, 10.392], [6.396, 8.728, 9.987], [7.579, 8.41, 7.646], [7.849, 2.363, 8.084], [10.334, 2.803, 10.091], [9.134, 9.117, 5.573], [0.652, 3.5, 11.31], [1.551, 3.405, 7.396], [7.238, 4.354, 9.73], [1.189, 8.236, 8.798], [4.705, 1.569, 12.302], [10.131, 7.272, 14.868], [4.447, 7.885, 11.792], [7.139, 3.821, 8.164], [1.762, 5.586, 12.246], [9.204, 5.132, 5.202], [1.98, 4.506, 11.108], [6.347, 9.361, 5.54], [3.873, 10.435, 5.942], [2.012, 4.988, 9.541], [4.537, 7.953, 13.507], [7.524, 7.031, 5.459], [6.558, 6.336, 11.411], [0.609, 1.505, 9.584], [2.306, 0.413, 6.084], [3.1, 1.175, 10.212], [7.704, 5.474, 5.796], [7.001, 9.549, 8.64], [0.225, 5.644, 5.59], [2.143, 3.384, 5.854], [7.676, 8.526, 6.02], [5.615, 3.677, 7.635], [6.231, 4.824, 5.39], [2.024, 1.841, 5.35], [4.868, 6.663, 9.49], [8.918, 2.208, 10.566], [0.423, 7.21, 5.134], [0.58, 5.734, 7.183], [1.295, 9.807, 5.418], [1.266, 4.502, 5.025], [0.193, 8.676, 5.858], [5.599, 7.459, 10.693], [7.212, 4.8, 11.3], [7.819, 1.58, 9.534], [2.307, 7.314, 17.209], [6.226, 2.042, 11.985], [6.254, 3.689, 12.076], [3.302, 1.954, 11.629], [9.203, 6.964, 22.14], [3.84, 0.637, 20.404], [7.453, 9.717, 23.914], [5.706, 8.428, 23.534], [3.798, 5.614, 20.145], [2.208, 4.444, 21.951], [9.685, 0.042, 17.452], [3.957, 2.034, 23.973], [2.19, 2.02, 18.824], [5.506, 0.185, 18.335], [3.556, 3.77, 17.45], [9.21, 3.185, 23.538], [0.455, 0.6, 22.44], [5.711, 4.436, 21.954], [0.459, 2.034, 23.967], [2.164, 10.354, 17.532], [6.95, 4.42, 18.082], [7.491, 1.025, 20.318], [9.204, 8.429, 23.533], [9.236, 0.733, 19.304], [3.95, 9.718, 23.908], [7.454, 7.276, 23.961], [0.82, 8.579, 19.549], [3.443, 8.583, 19.376], [7.616, 6.2, 20.279], [4.24, 9.008, 16.342], [7.455, 5.845, 22.434], [2.152, 10.256, 19.599], [6.827, 8.831, 16.96], [5.055, 3.205, 19.346], [5.096, 8.68, 18.073], [8.506, 9.234, 19.173], [2.073, 6.984, 19.275], [3.952, 7.278, 23.96], [3.955, 4.474, 23.906], [2.853, 3.828, 19.388], [9.388, 7.648, 20.04], [0.451, 9.719, 23.905], [3.954, 5.847, 22.434], [5.952, 5.357, 19.555], [9.349, 2.5, 18.329], [7.459, 2.032, 23.975], [3.956, 0.6, 22.446], [0.457, 4.475, 23.902], [5.6, 3.198, 17.015], [5.709, 9.687, 21.956], [2.206, 6.967, 22.136], [5.71, 3.182, 23.541], [2.208, 1.714, 22.152], [0.428, 0.601, 20.308], [5.705, 6.96, 22.144], [1.409, 3.273, 15.776], [2.203, 9.69, 21.95], [9.207, 4.439, 21.951], [2.208, 3.186, 23.536], [5.708, 1.711, 22.159], [2.236, 9.028, 16.012], [8.822, 4.168, 15.434], [9.206, 1.715, 22.154], [7.457, 0.597, 22.447], [4.294, 1.706, 16.141], [1.62, 5.046, 18.496], [0.382, 6.244, 20.336], [2.204, 8.43, 23.53], [3.034, 8.512, 13.989], [5.596, 1.338, 19.864], [0.454, 5.849, 22.429], [7.46, 4.473, 23.909], [9.199, 9.69, 21.954], [8.774, 8.757, 17.049], [2.45, 1.878, 16.763], [0.456, 7.279, 23.956], [9.189, 1.745, 15.975], [5.398, 4.505, 15.625], [4.667, 6.478, 14.149], [5.9, 8.8, 13.746], [10.243, 1.721, 13.768], [1.438, 7.951, 11.959], [6.919, 5.685, 14.498], [8.648, 9.875, 13.018], [9.937, 7.638, 13.293], [0.223, 8.525, 15.748], [2.905, 5.379, 15.903], [9.389, 4.74, 17.778], [8.376, 10.085, 15.134], [5.424, 6.744, 18.325], [6.955, 1.907, 16.385], [1.736, 0.474, 15.094], [5.91, 0.035, 15.405], [9.338, 7.05, 18.124], [0.654, 6.018, 15.025], [10.352, 4.199, 13.676]]}, "structure_after_r2SCAN": {"cell_angstrom": [10.5, 10.5, 29.0], "elements": "O O Si O Si O O O O O Si Si O O O O O O O Si O O Si O O O O O Si O O O O Si O Si O Si O O Si O O O Si O O O Si O Si Si Si Si Si O O O O O O O O O Si Si Si Si O Si O Si O O O Hf O O O O O O O Hf Hf O O O O O Hf Hf O O O O O O Hf Hf O O Hf O Hf O O Hf Hf O Hf Hf O O Hf O Hf O O Hf O O O O O O Hf O Hf O O Hf O O O Hf O Hf Hf O O Hf Hf O La O O O O La La La O O La La O O O O La O O La", "tags": "11101100100001111100010011001010101110101001101101000000001100000111111121221212111222211121221111211111122112211222122221212222112211121122211211111111111111111111", "positions_angstrom": [[3.376, 3.572, 11.152], [0.372, 7.483, 9.925], [1.971, 0.625, 9.258], [2.556, 7.418, 8.494], [1.044, 0.964, 13.369], [7.203, 1.396, 12.995], [2.048, 0.667, 7.668], [3.734, 3.728, 5.734], [1.723, 9.574, 9.632], [0.396, 8.59, 7.45], [4.088, 7.032, 8.144], [5.14, 9.681, 6.615], [4.251, 5.845, 7.057], [0.542, 10.149, 12.577], [2.205, 1.67, 12.496], [8.529, 4.979, 12.172], [8.681, 7.295, 15.3], [10.199, 3.973, 8.99], [7.866, 5.01, 7.345], [4.957, 4.532, 6.418], [5.914, 10.472, 7.817], [8.159, 0.023, 9.23], [1.022, 4.642, 8.308], [4.654, 8.32, 7.354], [6.508, 1.697, 10.392], [6.403, 8.753, 9.967], [7.579, 8.41, 7.646], [7.849, 2.363, 8.084], [10.398, 2.821, 10.105], [9.134, 9.117, 5.573], [0.745, 3.59, 11.252], [1.551, 3.405, 7.396], [7.246, 4.387, 9.695], [1.189, 8.236, 8.798], [4.752, 1.633, 12.26], [10.145, 7.498, 14.625], [4.396, 7.947, 11.643], [7.139, 3.821, 8.164], [1.954, 5.652, 12.147], [9.204, 5.132, 5.202], [2.101, 4.55, 11.025], [6.347, 9.361, 5.54], [3.873, 10.435, 5.942], [2.065, 5.025, 9.463], [4.558, 8.185, 13.329], [7.524, 7.031, 5.459], [6.561, 6.398, 11.391], [0.705, 1.53, 9.628], [2.306, 0.413, 6.084], [3.246, 1.148, 10.097], [7.704, 5.474, 5.796], [7.001, 9.549, 8.64], [0.225, 5.644, 5.59], [2.143, 3.384, 5.854], [7.676, 8.526, 6.02], [5.615, 3.677, 7.635], [6.231, 4.824, 5.39], [2.024, 1.841, 5.35], [4.922, 6.645, 9.441], [8.981, 2.199, 10.543], [0.423, 7.21, 5.134], [0.58, 5.734, 7.183], [1.295, 9.807, 5.418], [1.266, 4.502, 5.025], [0.193, 8.676, 5.858], [5.596, 7.485, 10.645], [7.236, 4.875, 11.244], [7.86, 1.59, 9.532], [2.327, 7.58, 16.914], [6.26, 2.152, 11.966], [6.272, 3.787, 12.021], [3.392, 1.986, 11.493], [9.259, 7.271, 21.743], [3.877, 0.947, 20.021], [7.509, 10.023, 23.516], [5.762, 8.734, 23.137], [3.839, 5.879, 19.787], [2.264, 4.751, 21.553], [9.776, 0.316, 17.142], [4.013, 2.341, 23.575], [2.185, 2.302, 18.46], [5.511, 0.36, 17.982], [3.598, 3.989, 17.108], [9.265, 3.492, 23.141], [0.511, 0.907, 22.042], [5.767, 4.742, 21.556], [0.515, 2.341, 23.57], [2.264, 10.608, 17.228], [6.965, 4.667, 17.71], [7.542, 1.305, 19.94], [9.26, 8.735, 23.135], [9.303, 1.022, 18.972], [4.006, 10.025, 23.511], [7.51, 7.583, 23.563], [0.878, 8.846, 19.257], [3.495, 8.817, 19.068], [7.658, 6.439, 19.865], [4.264, 9.218, 15.994], [7.511, 6.152, 22.037], [2.216, 10.505, 19.274], [6.846, 9.009, 16.662], [5.101, 3.439, 18.997], [5.102, 8.858, 17.717], [8.534, 9.53, 18.824], [2.124, 7.218, 18.958], [4.008, 7.585, 23.563], [4.011, 4.78, 23.509], [2.896, 4.058, 19.057], [9.479, 7.996, 19.696], [0.507, 10.026, 23.507], [4.009, 6.154, 22.037], [5.978, 5.579, 19.199], [9.403, 2.774, 18.016], [7.515, 2.339, 23.578], [4.012, 0.907, 22.049], [0.513, 4.782, 23.504], [5.609, 3.407, 16.7], [5.765, 9.993, 21.558], [2.262, 7.273, 21.739], [5.765, 3.489, 23.143], [2.264, 2.021, 21.755], [0.503, 0.893, 19.938], [5.761, 7.267, 21.746], [1.492, 3.536, 15.364], [2.258, 9.997, 21.553], [9.263, 4.746, 21.553], [2.264, 3.493, 23.139], [5.764, 2.018, 21.762], [2.246, 9.281, 15.744], [8.879, 4.424, 15.245], [9.262, 2.022, 21.757], [7.513, 0.904, 22.05], [4.312, 1.918, 15.798], [1.693, 5.29, 18.156], [0.402, 6.483, 19.948], [2.26, 8.737, 23.132], [3.052, 8.781, 13.72], [5.652, 1.555, 19.465], [0.51, 6.156, 22.031], [7.516, 4.779, 23.511], [9.255, 9.996, 21.556], [8.803, 9.043, 16.738], [2.48, 2.135, 16.416], [0.511, 7.586, 23.559], [9.175, 1.99, 15.678], [5.444, 4.612, 15.232], [4.697, 6.769, 14.076], [5.935, 9.033, 13.414], [10.246, 1.926, 13.478], [1.453, 8.025, 11.912], [6.999, 5.883, 14.32], [8.614, 9.964, 12.776], [9.861, 7.782, 13.043], [0.243, 8.783, 15.425], [2.988, 5.646, 15.609], [9.374, 5.037, 17.665], [8.408, 10.248, 14.888], [5.388, 6.905, 17.918], [6.979, 2.087, 16.2], [1.685, 0.7, 14.853], [5.934, 0.26, 15.136], [9.463, 7.378, 17.8], [0.766, 6.329, 14.707], [10.467, 4.399, 13.546]]}, "run_times": ["melt and quench of 2 cells with the learned potential PET-MAD, 64 runs (164 atoms): 2,375 to 5,383 s each on 4 vCPUs (AMD EPYC, Intel Xeon).", "r²SCAN relaxation, 128 runs (164 atoms): 133 to 978 s each on 16 vCPUs (AMD EPYC, Intel Xeon).", "HSE06 single point, 4 runs (164 atoms): 462 to 799 s each on 16 vCPUs (AMD EPYC, Intel Xeon)."]}